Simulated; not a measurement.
{"formula": "TaIr", "space_group": "P2_1/m", "property": "relaxed structure and formation energy", "method": {"name": "r²SCAN", "program": "our DFT code", "known_error": "On alloys and other crystals with few anions or none in our tests, it missed measured formation enthalpies by 0.05 eV per atom and volumes by 1.5% on average. Its competing phases and elements may have used any of our builds. Put on one zero, their energies agreed within 0.13 meV per atom in nine of ten, but about one magnetic run in fifty ended in another state."}, "notes": ["DFT took every step of the relaxation. No distortion of lower symmetry was looked for, except any that an order of spins or orbitals brings, so the crystal may be unstable against one.", "The values with spin–orbit coupling rest on a further run, with no atom moved. All the others leave it out. In our tests on six compounds, our DFT code and VASP differed by 0.01 eV per atom on average in the coupling's effect on the formation energy.", "The hull is built from a list of measured and predicted phases of these elements, in the same method. Most of those were relaxed by a learned potential and then loosely by DFT, which in a few left the potential's cell as it was.", "In our tests the cohesive energies of 22 transition metals missed by 0.4 eV per atom on average, and a compound carries its elements' errors in proportion.", "The states at the Fermi level are averaged over about 0.1 eV.", "The formation energy is relative to bcc Ta and fcc Ir."], "caution": "Some of these results are doubtful; see the notes after them.", "structure": {"cell": {"a": 2.847, "b": 4.61, "c": 4.93, "beta": 96.67}, "sites": [["Ta", "2e", 0.0881, 0.25, 0.3098], ["Ir", "2e", 0.4697, 0.25, 0.8183]], "relaxed_in": "r²SCAN", "before_relaxation": {"source": "a calculated one from the Alexandria database", "space_group": "P2_1/m", "cell": {"a": 2.861, "b": 4.643, "c": 4.947, "beta": 96.15}, "sites": [["Ta", "2e", 0.0814, 0.25, 0.3097], ["Ir", "2e", 0.4718, 0.25, 0.8178]]}}, "values": {"formation_energy_eV_per_atom": -0.65, "energy_above_hull_meV_per_atom": 1, "cohesive_energy_eV_per_atom": 8.19, "band_gap_eV": 0.0, "states_at_fermi_level_per_eV_per_atom": 0.57, "unenhanced_sommerfeld_coefficient_mJ_per_K2_per_mol_of_atoms": 1.33, "density_g_per_cm3": 19.29, "volume_Å3_per_atom": 16.06, "magnetic_order": "none", "formation_energy_with_spin_orbit_eV_per_atom": -0.66, "band_gap_with_spin_orbit_eV": 0.0, "states_at_fermi_level_with_spin_orbit_per_eV_per_atom": 0.58, "dimensions_of_bonding": 3, "is_polar": false, "nearest_neighbours_Å": {"Ta–Ir": 2.61}, "neighbours": {"Ta": "8 Ir (7 at 2.61 to 2.83 and 1 at 3.23 Å) and 4 Ta (2 at 2.85 and 2 at 3.05 Å)", "Ir": "8 Ta (7 at 2.61 to 2.83 and 1 at 3.23 Å) and 4 Ir (2 at 2.85 and 2 at 2.91 Å) [anticuboctahedron]"}, "lowest_mixture_of_other_formulas": [{"formula": "TaIr2", "space_group": "I4_1/amd", "share_of_atoms": 0.6, "formation_energy_eV_per_atom": -0.723, "structure_is_from": "our own calculations"}, {"formula": "Ta3Ir", "space_group": "Pm-3n", "share_of_atoms": 0.4, "formation_energy_eV_per_atom": -0.542, "structure_is_by_analogy": true}], "energy_above_that_mixture_meV_per_atom": 1}, "measured": ["Measured on TaIr (Pmma): volume 15.47 Å³/atom (diffraction)."], "notes_on_the_results": {"notes": ["Started from a learned potential's guess instead, DFT relaxes the crystal into another form, which isn't clearly lower.", "Another structure of this formula, one built by analogy in space group Cmcm, lies 2 meV per atom below the crystal, which counts as a tie, and its volume is about 2% larger.", "Another structure of this formula, a measured one (COD 1523600) in space group Pmma, lies 8 meV per atom above the crystal.", "No lower state came from starting with parallel or opposed spins."]}, "run_times": {"relaxation_and_ground_state": ["The learned potential PET-MAD, first guess at the structure, which DFT may not use (4 atoms): 11 s on 4 vCPUs (AMD EPYC).", "Our DFT code, r²SCAN single point, 21 runs: from 7 s (4 atoms, 504 k-points, light settings) to 40 s (8 atoms, 240 k-points, spin-polarised, light settings) on 4 vCPUs (Intel Xeon), summing to 7.5 min.", "Our DFT code, r²SCAN relaxation, 4 runs (4 atoms): from 7 s (588 k-points, 9 steps) to 47 s (3,360 k-points, 7 steps) on 16 vCPUs (Intel Xeon), summing to 1.7 min.", "Our DFT code, r²SCAN relaxation, 2 runs (4 atoms): 14 s (224 k-points, 5 steps) and 42 s (588 k-points, 8 steps) on 4 vCPUs (Intel Xeon).", "Our DFT code, r²SCAN single point with band energies (4 atoms, 672 k-points, bands at 934 k-points): 11 s on 16 vCPUs (Intel Xeon).", "Our DFT code, r²SCAN single point with density of states (4 atoms, 2,420 k-points): 21 s on 16 vCPUs (Intel Xeon).", "Our DFT code, r²SCAN+SOC single point with density of states (4 atoms, 2,420 k-points): 49 s on 16 vCPUs (Intel Xeon).", "Together these used 83 vCPU-minutes."]}}